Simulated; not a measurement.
{"material": "amorphous Zr₈₇Y₁₃ oxide", "nominal_atomic_percent": {"O": 65.93, "Y": 4.43, "Zr": 29.64}, "how_its_cells_were_made": "The learned potential PET-MAD-S 1.6 cooled 6 melts of about 99 atoms (starting temperature 3600 to 4400 K) at 80 to 830 K/ps, with its pressure corrected to DFT's, to 45% of their starting temperature, and then to 300 K in a few ps. VASP, in r²SCAN+rVV10 without spin, then relaxed each glass's atoms and volume at 0 K. Springs kept the hot anions from pairing. So fast a quench leaves more disorder than a real glass has, and the composition may really crystallise or unmix.", "cells": 6, "density": {"method": "The volume that VASP's r²SCAN+rVV10 gave after the learned potential's quench.", "known_error": "It was 4% from the measured density (root mean square) in 45 oxide glasses and dense films.", "g_per_cm3": 5.59}, "thermal_conductivity": {"method": "Calculated by the harmonic theory of Allen and Feldman, in r²SCAN+rVV10 without spin, by our plane-wave PAW DFT code. That relaxed each cell's atoms again at its volume, to 0.003 eV/Å, and found its force constants by perturbation theory, at 500 eV and Γ. They were interpolated to 4×4×4 wavevectors, with the long-ranged forces of the Born charges. A mode's diffusivity sums its couplings to the others by the heat flux, and we gave that sum's delta function a Gaussian's standard deviation of 1.1 to 1.2 meV, which is four spacings of the lower half of the modes. The modes have Bose–Einstein statistics, and the structure is frozen at every temperature. Anharmonicity, the long free paths of sound waves, any electrons' heat and a film's interfaces are left out.", "known_error": "It usually reads low, and it failed its check on films. For about 55 bulk oxide glasses at room temperature, it gave a median 0.8 of the measured value, and 0.65 to 1.1 for eight in ten. About a quarter of those were measured as diffusivities, which we multiplied by our own heat capacities. For 19 oxide and nitride films the median was 0.8 too, but that range was 0.5 to 1.6, and it predicted the changes between one laboratory's films no better than assuming none. In–Zn and In–Ga–Zn oxides read 0.45 to 0.75, and no oxide of Hf or Zr could be checked. Other temperatures are nearly unchecked, and the cold values can be much lower still, as Si₃N₄'s was at 100 K.", "numerical_tests": "In tests on three to fourteen oxide cells each, other k-points, a higher cutoff or HSE06 moved the value at 300 K by under 2%. Twice the atoms moved Al₂O₃'s by 2%, and SiO₂'s by −1 ± 8%. VASP's force constants, with our own sum, agreed within 3% in two cells.", "cautions": ["Some of these results are doubtful; see the notes after them."], "at_300_k_w_per_m_k": 1.07, "its_standard_error_over_the_cells": 0.02, "by_cell_at_300_k_w_per_m_k": {"1": 1.09, "2": 1.04, "3": 1.09, "4": 0.995, "5": 1.04, "6": 1.15}, "thermal_diffusivity_at_300_k_mm2_per_s": 0.416, "by_temperature_w_per_m_k": {"100 K": 0.514, "150 K": 0.733, "200 K": 0.887, "250 K": 0.993, "300 K": 1.07, "400 K": 1.16, "500 K": 1.2, "600 K": 1.23}, "notes_on_the_results": {"cautions": ["In cell 6, the Bragg reflections are near or over our limit for a glass, so there may be some crystalline order.", "In cell 6, some interpolated modes away from Γ are imaginary, and are left out."]}}, "minimum_thermal_conductivity": {"method": "Cahill and Pohl's formula, for comparison, with the speeds of sound from Voigt's averages of VASP's r²SCAN+rVV10 elastic constants. For those a learned potential proposed how the ions follow a strain.", "known_error": "For about 75 oxides and nitrides, the value at 300 K was a median 1.0 times the measured one, and 0.7 to 1.6 for eight in ten. Such cells' Young's moduli average about a fifth under the measured ones, so the speeds are probably a tenth low.", "longitudinal_and_transverse_speeds_km_per_s": [5.93, 3.08], "at_300_k_w_per_m_k": 1.1, "at_high_temperature_w_per_m_k": 1.3}, "thermodynamics": {"method": "Our harmonic sums over the same r²SCAN+rVV10 modes of our DFT code, at constant volume.", "known_error": "They weren't checked against measurements. They leave out anharmonicity, expansion, the glass transition and the configurational entropy.", "heat_capacity_j_per_g_k": {"100 K": 0.176, "150 K": 0.279, "200 K": 0.359, "250 K": 0.417, "300 K": 0.459, "400 K": 0.511, "500 K": 0.539, "600 K": 0.557}, "vibrational_entropy_at_300_k_j_per_k_and_mole_of_atoms": 19.0, "zero_point_energy_mev_per_atom": 67.3}, "vibrations": {"method": "Our sums over the same harmonic r²SCAN+rVV10 modes and Allen–Feldman diffusivities of our DFT code, with the cells pooled. A participation ratio is 1 where all atoms share a mode's energy equally.", "known_error": "They weren't checked against measurements. In four cells of various glasses, VASP's wavenumbers agreed within about 5 cm⁻¹ (root mean square). So small a cell describes the lowest band poorly, and overstates a localised mode's participation ratio.", "columns": ["per cent of the modes", "their mean diffusivity in mm²/s", "per cent of the conductivity at 300 K", "their mean participation ratio at Γ", "per cent of the infrared intensity at Γ, by the Born charges of every cell"], "by_wavenumber_per_cm": {"0 to 50": [1.2, 1.144, 4.3, 0.2, 0.2], "50 to 100": [5.0, 0.675, 10.6, 0.29, 0.8], "100 to 150": [8.8, 0.543, 14.6, 0.31, 2.0], "150 to 200": [9.3, 0.51, 14.2, 0.36, 4.0], "200 to 250": [9.0, 0.446, 11.5, 0.42, 7.8], "250 to 300": [9.5, 0.384, 9.9, 0.44, 12.3], "300 to 350": [8.4, 0.339, 7.4, 0.45, 15.2], "350 to 400": [8.0, 0.324, 6.3, 0.41, 18.6], "400 to 450": [7.9, 0.331, 5.9, 0.4, 13.1], "450 to 500": [7.5, 0.306, 4.8, 0.37, 9.1], "500 to 550": [7.0, 0.298, 4.0, 0.35, 6.9], "550 to 600": [5.6, 0.275, 2.7, 0.32, 4.5], "600 to 650": [3.1, 0.222, 1.1, 0.29, 1.9], "650 to 700": [3.6, 0.265, 1.3, 0.29, 1.4], "700 to 750": [3.7, 0.242, 1.1, 0.23, 1.5], "750 to 800": [2.1, 0.142, 0.3, 0.13, 0.7], "800 to 850": [0.2, 0.049, 0.0, 0.07, 0.1]}}, "dielectric_response": {"method": "Perturbation theory in r²SCAN+rVV10 by our DFT code, on a shifted 2×2×2 mesh, with the ions' part from the harmonic modes at Γ. One soft mode can dominate that part in a cell, so these are medians over every cell.", "known_error": "These weren't themselves checked against measurements. In 356 oxide cells both constants were a median 2% above those of a method in VASP, whose static constant erred by about 25% against measured oxides. That one was 1.6 to 1.8 times too high for five of nine films with much La or Zr, and only 0.4 to 0.6 of the four highest measured constants, those of Nb₂O₅, SrTa₂O₆, LaLuO₃ and a bismuth borate.", "electronic_dielectric_constant": 4.73, "static_dielectric_constant": 24.1, "mean_born_charges_e": {"O": -2.58, "Y": 3.99, "Zr": 5.16}}, "notes_on_the_results": {"remarks": ["1 of the 6 melts showed Bragg peaks at first, and ended amorphous only when cooled again, faster."]}, "run_times": ["r²SCAN+rVV10 relaxation, perturbation theory with a field and Allen–Feldman sums in our DFT code, 6 runs (97 to 102 atoms): 485 to 624 s each on 16 vCPUs (AMD EPYC)."]}